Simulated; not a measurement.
{"formula": "Li3AuS2", "space_group": "Ibam", "property": "Seebeck coefficient against doping and temperature", "of": {"carriers": "holes"}, "method": {"name": "Boltzmann equation at a constant relaxation time, on HSE06's bands with spin–orbit coupling, as our own script fitted them to its levels and r²SCAN's", "program": "The DFT code and BoltzTraP2 26.3.1", "known_error": "In our only tests with gaps over 1 eV in r²SCAN, on three oxides and TiCoSb, whose gaps reach 2.2 eV, it fell short of all 14 measured coefficients, typically by a third."}, "notes": ["BoltzTraP2 interpolated the bands from 259 k-points that symmetry leaves distinct, and misses further points near the edges by about 1 meV.", "Each mass is that of one parabolic band with as many holes and the same conductivity or Seebeck coefficient.", "The values without an axis are for grains of all orientations side by side.", "While one sign of carrier conducts, the coefficient depends on how the relaxation time changes with energy, and not on its length. The second set of values has scattering in proportion to the density of states, which in doped crystals missed measurements by more, nearly always falling short, and sometimes had the wrong sign.", "Doping only moves the Fermi level in the static crystal's bands, which is crude at 10²¹ per cm³. Phonon drag and polarons are left out, and whether the crystal can be so doped or so heated isn't calculated.", "The remaining notes are on the crystal's structure and ground state.", "The gap in r²SCAN is typically 20 to 30% too narrow, by our tests.", "With spin–orbit coupling a gap in r²SCAN is usually too narrow, so it needn't be nearer the real one than the gap without."], "caution": "The crystal's structure or ground state is in some doubt; see the notes after the results.", "structure": {"cell": {"a": 5.786, "b": 11.268, "c": 6.295}, "sites": [["Li", "4a", 0, 0, 0.25], ["Li", "8g", 0, 0.2723, 0.25], ["Au", "4d", 0.5, 0, 0], ["S", "8j", 0.2069, 0.1411, 0]], "relaxed_in": "r²SCAN", "starting_structure": "a measured one from the Crystallography Open Database"}, "values": {"net_doping_per_cm3": [1e+18, 1e+19, 1e+20, 1e+21], "seebeck_coefficient_microvolt_per_K": {"300 K": [432, 241, 107, 41], "600 K": [563, 368, 198, 73], "900 K": [640, 443, 256, 98]}, "seebeck_coefficient_with_scattering_by_density_of_states_microvolt_per_K": {"300 K": [366, 178, 26, 17], "600 K": [463, 268, 92, 31], "900 K": [534, 337, 152, 46]}, "seebeck_coefficient_by_axis_microvolt_per_K": {"a": {"300 K": [430, 239, 105, 0], "600 K": [548, 352, 176, 28], "900 K": [612, 415, 226, 70]}, "b": {"300 K": [437, 247, 118, 15], "600 K": [567, 372, 196, 38], "900 K": [628, 430, 240, 62]}, "c": {"300 K": [431, 241, 105, 49], "600 K": [565, 370, 201, 83], "900 K": [646, 449, 263, 106]}}, "conductivity_over_relaxation_time_1e18_per_ohm_m_s": {"300 K": [0.064, 0.63, 5.5, 34], "600 K": [0.052, 0.52, 4.7, 31], "900 K": [0.042, 0.42, 3.9, 28]}, "conductivity_over_relaxation_time_by_axis_1e18_per_ohm_m_s": {"a": {"300 K": [0.023, 0.23, 1.9, 7.8], "600 K": [0.018, 0.18, 1.5, 6.9], "900 K": [0.013, 0.13, 1.2, 6.1]}, "b": {"300 K": [0.025, 0.25, 2.3, 14], "600 K": [0.022, 0.21, 2.0, 11], "900 K": [0.017, 0.17, 1.6, 9.6]}, "c": {"300 K": [0.14, 1.4, 12, 79], "600 K": [0.12, 1.2, 10, 75], "900 K": [0.096, 0.95, 9.0, 70]}}, "fermi_level_below_the_valence_band_top_eV": {"300 K": [-0.06, 0.0, 0.11, 0.29], "600 K": [-0.2, -0.08, 0.06, 0.28], "900 K": [-0.37, -0.19, 0.0, 0.26]}, "conductivity_mass_in_electron_masses": {"300 K": [0.44, 0.45, 0.51, 0.84], "600 K": [0.54, 0.55, 0.6, 0.9], "900 K": [0.67, 0.68, 0.72, 0.99]}, "seebeck_mass_in_electron_masses": {"300 K": [0.62, 0.63, 0.84, 1.4], "600 K": [0.86, 0.88, 1.0, 1.3], "900 K": [1.0, 1.0, 1.1, 1.2]}, "highest_power_factor_over_relaxation_time_1e10_W_per_m_K2_s": {"300 K": 8.5, "600 K": 23, "900 K": 34}, "doping_at_that_power_factor_per_cm3": {"300 K": 3e+20, "600 K": 4e+20, "900 K": 4e+20}, "seebeck_coefficient_at_that_power_factor_microvolt_per_K": {"300 K": 75, "600 K": 126, "900 K": 156}, "with_a_coefficient_of_at_least_100_microvolt_per_K": {"highest_power_factor_over_relaxation_time_1e10_W_per_m_K2_s": {"300 K": 6.8}, "doping_at_that_power_factor_per_cm3": {"300 K": 1e+20}, "seebeck_coefficient_at_that_power_factor_microvolt_per_K": {"300 K": 101}}, "gap_of_these_bands_eV": 2.61}, "ground_state": {"method": "r²SCAN", "program": "dft", "energy_above_hull_meV_per_atom": 0, "magnetic_order": "none"}, "notes_on_the_results": {"notes": ["The bands are r²SCAN's, corrected by a fit to HSE06's own levels at 44 k-points. Near the edges the fit misses a point that is left out of it by about 2 meV, on average.", "The bands have a gap of 2.61 eV, against a gap of 2.17 eV in r²SCAN with spin–orbit coupling.", "Within 0.3 eV of their top, the valence bands have maxima at the zone-boundary point k = (0, 1, 0) (one valley) and at the zone-boundary point k = (0.5, 0.5, 0) (2 valleys, 0.13 eV lower). Here k is in the reciprocal axes of the conventional cell. Valleys with a barrier of under 15 meV between them count as one.", "The highest power factor is sought among the dopings of 10¹⁷ to 10²¹ per cm³ that give the coefficient the carriers' own sign, and leave the Fermi level within 0.5 eV of the gap. At 300 K its coefficient is under 100 μV/K in size, so the carriers' own conduction of heat would leave a poor thermoelectric.", "The remaining notes are on the crystal's structure and ground state.", "Learned potentials relaxed some other structures of this formula and put them higher, and DFT didn't calculate them, so one may still be lower."]}, "run_times": {"this_property": ["r²SCAN+SOC single point with band energies, 6 runs (12 atoms, 48 k-points): from 7 s (bands at 8 k-points) to 29 s (bands at 130 k-points) on 16 vCPUs (AMD EPYC), summing to 95 s.", "Gaussian-process model of a hybrid's correction to the bands, 3 runs: 1 to 2 s each on 4 vCPUs (AMD EPYC), summing to 5 s.", "HSE06+SOC single point with band energies, 2 runs (12 atoms, 3×3×3 k-mesh, light settings): 48 s (bands at 16 k-points) and 84 s (bands at 20 k-points) on 16 vCPUs (AMD EPYC).", "BoltzTraP2, band interpolation and Boltzmann transport (12 atoms, 7 bands, 259 irreducible k-points): 12 s on 4 vCPUs (AMD EPYC).", "BoltzTraP2, band interpolation and search for valleys (12 atoms, 7 bands, 259 irreducible k-points): 8 s on 4 vCPUs (AMD EPYC).", "Together these used 62 vCPU-minutes."]}}